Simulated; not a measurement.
{"formula": "SbTeI", "space_group": "C2/m", "property": "relaxed structure and ground state", "method": {"name": "vdW-DF-cx", "program": "VASP 6.6.1", "in_general": "The crystal is relaxed with density functional theory in VASP, a plane-wave PAW code, using vdW-DF-cx, a nonlocal van der Waals functional, with spin. DFT starts from a learned potential's guess (PET-MAD or PET-OMat) where that lies near the starting structure, and from the starting structure too where the guess goes far. A few collinear magnetic orders are tried wherever a moment survives, and the relaxation keeps the starting symmetry unless such an order lowers it. All this is at 0 K, for perfectly ordered crystals, without zero-point energy, spin–orbit coupling or a Hubbard U. VASP gives the energies, forces and stresses, and our own optimiser moves the atoms and the cell, with the stress corrected for the finite cutoff.", "caveats": ["Spin–orbit coupling, which is left out, may narrow this gap. In our tests on 207 iodides, pooled over methods from PBE and r²SCAN to hybrids and G₀W₀, it took 0.2 eV off the gap in the median, and up to 0.5.", "It is sometimes given in P-1, a subgroup of this structure's C2/m."]}, "values": {"volume_Å3_per_atom": 34.33, "density_g_per_cm3": 6.07, "formation_energy_eV_per_atom": -0.223, "band_gap_eV": 0.69, "least_direct_gap_eV": 0.98, "magnetic_order": "none"}, "structure": {"cell": {"a": 13.669, "b": 4.211, "c": 9.143, "beta": 128.49}, "sites": [["Sb", "4i", 0.1337, 0, 0.2498], ["Te", "4i", 0.1718, 0, 0.595], ["I", "4i", 0.4177, 0, 0.1344]], "relaxed_in": "vdW-DF-cx", "starting_structure": "a measured one from the Crystallography Open Database", "before_relaxation": {"space_group": "C2/m", "cell": {"a": 13.676, "b": 4.228, "c": 9.194, "beta": 128.59}, "sites": [["Sb", "4i", 0.1342, 0, 0.2534], ["Te", "4i", 0.174, 0, 0.5944], ["I", "4i", 0.4184, 0, 0.1365]]}}, "measured": ["Measured at an unlisted temperature: a = 13.676 Å, b = 4.228 Å, c = 9.194 Å and β = 128.59° (Ibanez et al., Journal of Solid State Chemistry, 1983; COD 1008205). The relaxed volume is 0.9% smaller. In the measured cell, the relaxed fractional coordinates put every atom within 0.04 Å of its measured place."], "notes_on_the_results": {"notes": ["Relaxed SbTeI: space group C2/m, 6 atoms in the primitive cell, 34.33 Å³ per atom, 6.07 g/cm³", "Neighbours: Sb has 3 Te (1 at 2.86 and 2 at 2.97 Å), 4 I (2 at 3.22 and 2 at 3.77 Å) and 1 Sb at 3.67 Å. Te has 3 Sb (1 at 2.86 and 2 at 2.97 Å). I has 4 Sb (2 at 3.22 and 2 at 3.77 Å, the nearest two 82° apart).", "The strongest bonds, judged by their lengths, form chains, and the shortest contact between those is Sb–Sb at 3.67 Å.", "Formation energy: −0.223 eV per atom, from rhombohedral Sb (space group R-3m), trigonal Te (space group P3_121) and solid I₂ (space group Cmce).", "Magnetism: no moments survive from a start with parallel spins.", "Band gap (vdW-DF-cx): 0.69 eV, indirect, from a point near k = (0, 0.15, 0) to a point near k = (0.34, 0, 0.36). The least direct gap is 0.98 eV, at a point near k = (0.38, 0, 0.34). Spin–orbit coupling, which is left out, may narrow this gap. In our tests on 207 iodides, pooled over methods from PBE and r²SCAN to hybrids and G₀W₀, it took 0.2 eV off the gap in the median, and up to 0.5. Here k is in the reciprocal axes of the conventional cell."]}, "run_times": {"this_calculation": ["VASP, vdW-DF-cx single point (6 atoms, 24 k-points, spin-polarised, light settings): 36 s on 16 vCPUs (AMD EPYC).", "The learned potential PET-OMat, finite-difference Hessian to precondition DFT's relaxation, 3 runs (6 atoms): 8 to 11 s each on 4 vCPUs (AMD EPYC), summing to 28 s.", "VASP, vdW-DF-cx relaxation, 3 runs (6 atoms): from 2.4 min (108 k-points, 3 steps) to 4.7 min (48 k-points, 8 steps) on 16 vCPUs, summing to 10 min.", "VASP, vdW-DF-cx single point with band energies (6 atoms, 108 k-points, bands at 216 k-points): 2.9 min on 16 vCPUs (Intel Xeon).", "Together these used 3.7 vCPU-hours."]}}